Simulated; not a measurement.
{"property": "capture of carriers at a defect's level", "host": "monoclinic ZrO₂", "formula": "ZrO2", "space_group": "P2_1/c", "defect": "Mo on a site of Zr", "symbol": "Mo_Zr", "level": "(0/-1)", "series": ["Capture at the levels of Mo_Zr in monoclinic ZrO₂", "Capture at the (0/-1) level of Mo_Zr in monoclinic ZrO₂, alone and with a neighbouring defect", "Capture at the (0/-1) level of defects on a site of Zr in monoclinic ZrO₂", "Capture at the (0/-1) level of Mo on a cation's site, in several hosts"], "method": "Every value is calculated by DFT, and not measured, in our plane-wave PAW DFT code. Each is under its method's name: the screened hybrid HSE06; DD-r²SCAN, which is r²SCAN with a share of 1/ε∞ = 0.206 of unscreened exact exchange; the middle-range hybrid HISS; or plain r²SCAN, whose gap is too narrow. The cell has 144 sites, on r²SCAN's lattice, with one mean-value k-point and smooth cutoffs centred on 510 eV (HSE06 and HISS) and 540 eV (DD-r²SCAN and r²SCAN). Each charge's start came from a search of many sites, shapes and spins in r²SCAN and HSE06. HSE06 relaxed those starts. To find two states that a downhill path joins, one charge's structure is then given the other charge and relaxed. Each method relaxed both states at those spins, and followed each along the line through the minima, with closed shells kept unpolarised. Lower electronic states were searched for at both minima's structures, and not at the other points. The points take a looser SCF tolerance than the default, which moved a test's energy by under 0.2 meV. Where the carrier leaves its orbital on the defect, the difference of the two curves is extended as a straight line. Levels have Kumagai and Oba's correction (Phys. Rev. B 89, 195205), and count from that method's own band edges. The ions beyond the cell are added, as a second vibration that a point charge displaces, to the relaxation energies, Huang–Rhys factors, light, barriers and cross-sections. Cross-sections follow Alkauskas, Yan and Van de Walle (Phys. Rev. B 90, 075202), on each method's anharmonic curves. All take HSE06's electron–phonon coupling with the bands within 26 meV of the edge, uncorrected for the cell's charge, and a point charge's Sommerfeld factor at HSE06's harmonic mean mass. That analysis is by our own code. There is no spin–orbit coupling, dispersion term, vibrational entropy or narrowing of the gap by vibrations.", "lab_check": {"result": "This kind missed most of the marks that were set before it was compared with measurements. Only its levels passed. The figures are HSE06's, mostly for Si, Ge and GaN, and no gate oxide or silicon nitride was checked.", "levels": "Passed in HSE06 and DD-r²SCAN, and missed in the other two. 55 of 57 were found, and missed by 0.13 eV on average (10% of the gap), and by up to 0.67. DD-r²SCAN's missed by 0.13, HISS's by 0.18 and r²SCAN's by 0.28. Differences within a host missed by 0.14 eV, which is 90% of their mean size, though those over 0.2 eV had the right sign in 93% of pairs. The only three in oxides (Ga₂O₃ and ZnO) were all about 0.4 eV too shallow (34 to 71% of their depth). HSE06's gaps of GaN and AlN are 8% too narrow, and the other hybrids' 5 to 16% too wide. Oxides' gaps may be further off.", "relaxation_energies": "Missed. 20 were too large by 0.17 eV on average (53% of the measured mean), as an offset and not a factor, and the other hybrids' were larger still. In GaN about 0.07 eV of that comes from how the measured ones are defined. Changes within a host were good to 28%, and those over 0.1 eV had the right sign in 96% of pairs. Ten phonon energies were 37% too low, largely as they leave out the ions beyond the cell.", "light": "Missed. All 16 energies were too low, by 0.45 eV on average (17%; DD-r²SCAN's missed by 12% and HISS's by 11%) and by up to 1.3 in ZnO, though changes over 0.2 eV within a host all had the right sign. Ten widths in GaN were within 11% on average, but their order was unreliable.", "cross_sections": "Missed badly. 30 of 44 got a value. The 16 that release under three times their relaxation energy were off by a median factor of 10, and by up to 10⁵. The other 14 were off by a median factor of about 6,000, and by up to 10¹⁰ or more, nearly all too low, as were all 7 at attractive centres.", "barriers": "Missed. The cross-sections' own had a value for only 11, which missed by 0.02 eV on average, or as much as their size. Of the 16 classical barriers on the curves, 8 were under 0.1 eV, and the rest were 0.12 to 2.3 eV. So a high barrier or a small cross-section here doesn't show that the real capture is slow."}, "known_error": "A random sample, of 69 levels of 25 defects, was repeated in HSE06 in a cell about twice as large, at one k-point. In gaps over 2 eV the levels moved by 0.3% of the gap on average, the relaxation energies by 1.5% of their mean and the barriers by 5% of theirs. In narrower gaps those were 1.3%, 7% and 27%, the last mostly in a few cases. Cross-sections typically moved under twofold, but at worst by over 10⁵ (in Ge). By the later, fuller set of those repeats, about one in nine distances between the minima, and one in seven Huang–Rhys factors, moved by 10% or more. Searching 26 crossings in all coordinates changed their barriers by about 20% of their mean, and lowered 5 by over 0.1 eV. In a small cell, VASP's HSE06 repeated 172 sums of the two relaxation energies to 0.3% of their mean in the wider gaps, and to 0.5% in the narrower. In one more it ended in another electronic state, and was 55% higher. A barrier that rests on an extended curve is rough. Searching 47 defects again, with three times the random moves, found a state that was over 0.1 eV lower at 5 of their 154 stable charges (3%), all in oxides.", "definitions": "Q is the mass-weighted distance along the straight line from the higher charge's minimum (x = 0) to the lower's (x = 1). A charge's relaxation energy is its energy at the other's structure above its own minimum. Its phonon energy is from the cell's curvature along Q about that minimum, and its Huang–Rhys factor counts the phonons in its relaxation. A barrier on the curves is the least classical energy at which the two states meet, with the carrier at its band's edge. Tunnelling or a crossing off the line can make a real activation energy far lower, and a repulsive centre's field adds to it. Marcus's is (released − λ)²/4λ, for the mean relaxation energy λ, where the two are within twofold. A capture is inverted if it releases more than the final charge's relaxation energy. Light's energies are vertical ones, between the level and that band's edge. They're given where they lie in the gap and both charges keep the carrier on the defect, and don't show that it glows. A width is at half height, for a Gaussian. It takes one vibration along the line for all those in the cell, and so is narrower than they would give wherever soft and stiff ones both take part. A cross-section is for direct capture by many phonons alone, into one final structure, and is the coefficient over √(3kT/m), with the density-of-states mass. It leaves out capture through excited or hydrogen-like states, other vibrations, Auger capture and light, so a real one can be far larger. The carrier is taken to be in its band, though many oxides trap holes by themselves. A host's atom between the sites, with an empty site beside it, has sometimes just swung aside by about 1 Å, with its bonds whole. A small v is a vacancy.", "notes_with_values_in_HSE06_unless_they_name_another_method": ["In this host HSE06 traps a hole with no defect, about 0.18 eV from its band's edge. So a defect binds one only by as much as its level is deeper than that."], "band_gap_eV": {"HSE06": 5.29, "DD-r²SCAN": 6.01, "HISS": 6.14, "r²SCAN": 4.15}, "level_above_valence_band_eV": {"HSE06": 3.9, "DD-r²SCAN": 4.16, "HISS": 4.32, "r²SCAN": 3.28}, "distance_between_the_minima_u½Å": {"HSE06": 3.01, "DD-r²SCAN": 2.96, "HISS": 2.93, "r²SCAN": 2.9}, "longest_move_of_an_atom_Å": {"HSE06": 0.33, "DD-r²SCAN": 0.32, "HISS": 0.33, "r²SCAN": 0.31}, "part_of_each_relaxation_energy_from_ions_beyond_the_cell_eV": 0.27, "states": [{"charge": 0, "net_spin_μB": 2, "structure_in_HSE06": "One Mo lies on a 7-fold site of Zr, with 7 O at 2.02 to 2.20 Å.", "relaxation_energy_eV": {"HSE06": 1.28, "DD-r²SCAN": 1.31, "HISS": 1.35, "r²SCAN": 1.19}, "phonon_energy_meV": {"HSE06": 38, "DD-r²SCAN": 39, "HISS": 40, "r²SCAN": 37}, "Huang_Rhys_factor": {"HSE06": 30.0, "DD-r²SCAN": 30.0, "HISS": 30.0, "r²SCAN": 28.0}}, {"charge": -1, "net_spin_μB": 3, "structure_in_HSE06": "One Mo lies on a 7-fold site of Zr, with 6 O at 2.03 to 2.25 Å.", "relaxation_is_a_rough_one_from_an_extended_curve_in": "r²SCAN", "relaxation_energy_eV": {"HSE06": 1.38, "DD-r²SCAN": 1.43, "HISS": 1.52, "r²SCAN": 1.19}, "phonon_energy_meV": {"HSE06": 30, "DD-r²SCAN": 31, "HISS": 33, "r²SCAN": 29}, "Huang_Rhys_factor": {"HSE06": 40.0, "DD-r²SCAN": 40.0, "HISS": 41.0, "r²SCAN": 34.0}}], "electron_capture": {"reaction": "Mo_Zr(0) + e⁻ → Mo_Zr(-1)", "centre": "neutral", "energy_released_eV": {"HSE06": 1.39, "DD-r²SCAN": 1.85, "HISS": 1.82, "r²SCAN": 0.88}, "barrier_rests_on_an_extended_curve_in": "DD-r²SCAN, HISS and r²SCAN", "barrier_on_the_curves_eV": {"HSE06": 0.0, "DD-r²SCAN": 0.04, "HISS": 0.02, "r²SCAN": 0.02}, "Marcus's_barrier_eV": {"HSE06": 0.0, "DD-r²SCAN": 0.04, "HISS": 0.03, "r²SCAN": 0.02}, "emitted_light_eV": {"DD-r²SCAN": 0.43, "HISS": 0.3}, "absorbed_light_that_frees_the_carrier_eV": {"HSE06": 2.67, "DD-r²SCAN": 3.16, "HISS": 3.17, "r²SCAN": 2.07}, "direct_multiphonon_cross_section_at_300_K_cm²": {"HSE06": 1.1e-15, "DD-r²SCAN": 3.8e-16, "HISS": 6.2e-16, "r²SCAN": 4.4e-16}, "its_range_among_the_hybrids_in_decades": 0.5, "in_HSE06": {"coupling_eV_per_u½Å": 0.0058, "coupling_taken_at": "Mo_Zr(-1)", "Sommerfeld_factor_at_300_K": 1.0, "coefficient_at_300_K_cm³_per_s": 7.1e-09, "cross_section_cm²": {"150 K": 1.7e-15, "450 K": 7.6e-16}, "its_activation_energy_near_300_K_eV": -0.02}}, "hole_capture": {"reaction": "Mo_Zr(-1) + h⁺ → Mo_Zr(0)", "centre": "attractive", "energy_released_eV": {"HSE06": 3.9, "DD-r²SCAN": 4.16, "HISS": 4.32, "r²SCAN": 3.28}, "barrier_rests_on_an_extended_curve_in": "HSE06, DD-r²SCAN, HISS and r²SCAN", "Marcus's_barrier_eV": {"HSE06": 1.24, "DD-r²SCAN": 1.42, "HISS": 1.44, "r²SCAN": 0.91}, "emitted_light_eV": {"HSE06": 2.62, "DD-r²SCAN": 2.85, "HISS": 2.96, "r²SCAN": 2.08}, "its_width_at_0_K_eV": {"HSE06": 0.5, "DD-r²SCAN": 0.51, "HISS": 0.52, "r²SCAN": 0.5}, "absorbed_light_that_frees_the_carrier_eV": {"HSE06": 5.28, "DD-r²SCAN": 5.58, "HISS": 5.84}, "doubts_on_the_cross_section": "In HSE06 the capture releases over three times its relaxation energy, where one vibration gives far too little, and other routes usually take over. An attractive centre often captures much faster through its hydrogen-like states.", "direct_multiphonon_cross_section_at_300_K_cm²": {"HSE06": "under 1e-24", "DD-r²SCAN": "under 1e-24", "HISS": "under 1e-24", "r²SCAN": "under 1e-24"}, "in_HSE06": {"coupling_eV_per_u½Å": 0.0059, "coupling_taken_at": "Mo_Zr(0)", "Sommerfeld_factor_at_300_K": 13.0}}, "agreement_between_methods": {"the_level_lies": {"in the gap's upper half": "HSE06, DD-r²SCAN, HISS and r²SCAN"}, "the_lower_barrier_on_the_curves_is": {"the electron's": "HSE06, DD-r²SCAN, HISS and r²SCAN"}, "the_electron's_capture_is": {"inverted": "HSE06, DD-r²SCAN and HISS", "not inverted": "r²SCAN"}, "the_hole's_capture_is": {"inverted": "HSE06, DD-r²SCAN, HISS and r²SCAN"}, "range_of_λ_among_the_hybrids_as_percent_of_its_mean": 8}, "atoms_in_HSE06": {"orbital_that_takes_the_carrier": "By Löwdin's projections at x = 0.5 and one k-point, which can make like atoms differ, it has 71% on Mo1 (mostly d) and 7% on O6 (mostly p), and 1% on the half of the atoms that is furthest from the defect.", "bonds_and_near_distances_that_change_most_Å_from_0_to_-1": ["O6–Mo1 2.197 → 2.729", "O6–Zr2 2.272 → 2.162", "O4–Mo1 2.119 → 2.218", "O5–Mo1 2.156 → 2.247", "O6–Zr1 2.179 → 2.091", "O6–Zr3 2.174 → 2.089"], "columns": "atom | place at x = 0, in Å from the defect's middle | move to x = 1, in Å | moments at x = 0 and 1, in μB | Bader charges likewise", "nearest_atoms": ["Mo1 | 0.00 0.00 0.00 | -0.09 0.10 -0.15 | 1.61 2.42 | 2.37 1.98", "O1 | -1.67 1.10 -0.24 | -0.15 0.04 -0.04 | 0.04 0.07 | -1.28 -1.30", "O2 | -0.77 -0.69 -1.77 | -0.05 -0.01 -0.13 | 0.03 0.06 | -1.28 -1.30", "O4 | 1.54 -1.10 -0.94 | 0.04 -0.01 -0.01 | 0.04 0.05 | -1.34 -1.38", "O5 | 0.63 1.48 1.44 | 0.05 -0.02 0.03 | 0.04 0.04 | -1.34 -1.37", "O6 | 1.09 -1.01 1.62 | 0.16 -0.18 0.23 | 0.02 0.04 | -1.34 -1.36", "O7 | 1.06 1.54 -1.17 | 0.02 0.05 -0.04 | 0.03 0.05 | -1.35 -1.37", "Zr1 | -0.46 -2.14 2.64 | 0.03 0.02 0.01 | 0.01 0.02 | 2.73 2.72", "Zr2 | 2.22 -2.60 0.45 | -0.02 0.03 0.02 | 0.01 0.01 | 2.73 2.74", "Zr3 | 1.78 0.45 3.08 | 0.01 -0.04 0.00 | 0.01 0.01 | 2.73 2.72"]}, "curves_in_HSE06": {"columns": "x | Q in u½Å | the cell's energy in eV above its own minimum, of Mo_Zr(0) | of Mo_Zr(-1). Brackets mark a point that the curve leaves out, as one charge's electrons are changing their state there or before it, and a dash one that wasn't obtained.", "points": ["-0.95 | -2.87 | 2.669 | –", "-0.76 | -2.29 | 1.459 | –", "-0.55 | -1.65 | 0.650 | –", "-0.33 | -1.00 | 0.207 | (1.669)", "0.00 | 0.00 | 0.000 | 1.115", "0.25 | 0.75 | 0.084 | 0.611", "0.50 | 1.51 | 0.300 | 0.265", "0.75 | 2.26 | 0.614 | 0.065", "1.00 | 3.01 | 1.007 | 0.000", "1.37 | 4.12 | 1.716 | 0.132", "1.79 | 5.39 | (2.643) | 0.589", "2.23 | 6.70 | – | 1.389", "2.70 | 8.12 | – | 2.591"]}, "host_crystal": {"primitive_cell_Å": ["5.1534 0.0000 -0.0098", "0.0000 5.2249 0.0000", "-0.8617 0.0000 5.2606"], "supercell_matrix": [[-1, -2, -1], [1, -2, 1], [-2, 1, 1]], "nearest_image_Å": 12.5, "means_over_directions_in_r²SCAN": {"optical_permittivity": 4.86, "static_permittivity": 20.1, "mean_longitudinal_optical_phonon_meV": 87}, "masses_of_one_band_and_valley_in_HSE06": {"electron": {"density_of_states": 3.1, "harmonic_mean": 1.4}, "hole": {"density_of_states": 3.3, "harmonic_mean": 2.6}}}, "run_times": ["HSE06 relaxation and search for lower electronic states in our DFT code, 3 runs (144 atoms): 24 to 29 s each on one H100.", "HSE06 in our DFT code: both charges' relaxations, the points of both curves, and the searches for lower electronic states (144 atoms): 264 s on one H100.", "HSE06 relaxation of the perfect supercell, and band edges in the primitive cell, in our DFT code (144 atoms): 16 s on one H200.", "HSE06 electron–phonon couplings with the band edges in our DFT code (144 atoms): 165 s on one H100.", "DD-r²SCAN in our DFT code: both charges' relaxations, the points of both curves, and the searches for lower electronic states (144 atoms): 278 s on one H100.", "DD-r²SCAN relaxation of the perfect supercell, and band edges in the primitive cell, in our DFT code (144 atoms): 24 s on one H200.", "HISS in our DFT code: both charges' relaxations, the points of both curves, and the searches for lower electronic states (144 atoms): 301 s on one H100.", "HISS relaxation of the perfect supercell, and band edges in the primitive cell, in our DFT code (144 atoms): 33 s on one H200.", "r²SCAN in our DFT code: both charges' relaxations, the points of both curves, and the searches for lower electronic states (144 atoms): 1,685 s on 32 vCPUs (Intel Xeon).", "r²SCAN relaxation of the perfect supercell, and band edges in the primitive cell, in our DFT code (144 atoms): 12 s on 32 vCPUs (AMD EPYC)."]}